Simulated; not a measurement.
{"formula": "BaAg2SnF8", "space_group": "P2/m", "property": "refractive index and optical absorption", "method": {"name": "r²SCAN by independent particles, moved to HSE06's gap, without excitons, local fields, phonons or spin–orbit coupling", "program": "dft", "known_error": "In our tests on 54 crystals with direct gaps over 1.2 eV, it missed the refractive index measured below the gap by 3% on average, while Abbe numbers were about a quarter too high, and absorption near the edge was often only half the measured."}, "notes": ["The onsets share the error of HSE06's gap. In our tests on 80 compounds of Cu or Ag, HSE06 missed the measured gap by 0.35 eV on average, and was usually too narrow.", "The remaining notes are on the crystal's structure and ground state.", "r²SCAN puts Cu's and Ag's filled d levels too high, so such a compound's gap is typically 1 to 2 eV too narrow, and can close."], "caution": "Some of these results are doubtful; see the notes after them.", "structure": {"cell": {"a": 4.48, "b": 7.812, "c": 5.542, "beta": 97.31}, "sites": [["Ag", "2i", 0, 0.2487, 0], ["Ba", "1g", 0.5, 0, 0.5], ["Sn", "1h", 0.5, 0.5, 0.5], ["F", "2m", 0.0308, 0, 0.7558], ["F", "2n", 0.1166, 0.5, 0.2816], ["F", "4o", 0.3897, 0.3091, 0.7092]], "relaxed_in": "r²SCAN", "starting_structure": "a calculated one from the Alexandria database"}, "values": {"refractive_index_at_long_wavelengths": 1.56, "electronic_permittivity": 2.44, "refractive_index_at_589_nm": 1.58, "refractive_index_at_589_nm_by_polarisation": {"at 33° from c": 1.57, "along b": 1.58, "at 40° from a": 1.58}, "birefringence_at_long_wavelengths": 0.017, "birefringence_at_589_nm": 0.017, "abbe_number": 55, "onset_of_direct_absorption_at_1_per_μm_eV": 4.45, "onset_above_band_gap_eV": 1.01, "onset_of_direct_absorption_at_10_per_μm_eV": 7.35, "direct_absorption_at_589_nm_per_μm": 0, "efficiency_of_an_ideal_solar_cell_0.5_μm_thick_by_direct_absorption_percent": 0.1}, "ground_state": {"method": "r²SCAN", "program": "dft", "energy_above_hull_meV_per_atom": 73, "magnetic_order": "none"}, "notes_on_the_results": {"notes": ["Every transition is moved up by 1.45 eV, which makes the least direct gap 3.44 eV, as in HSE06. That is also its band gap.", "The transition across r²SCAN's least direct gap, at Γ, is forbidden or nearly so: its Kane energy 2|p|²/m is under 0.01 eV. No transition at that point up to 3.0 eV higher has a mean Kane energy of 1 eV.", "Direct absorption that is under 1 per μm, but can still matter in a thick piece, begins at the least direct gap of 3.44 eV.", "Some polarisation reaches 1 per μm at 4.23 eV, and at 4.88 eV all of them do, a spread of 0.65 eV. The first polarisation lies nearly perpendicular to the ab plane and the last at 42° from c, 38° apart.", "Spin–orbit coupling, which is left out, narrows the least direct gap by 0.06 eV, and may move the onsets by as much."]}, "run_times": {"this_property": ["HSE06 single point with band energies (12 atoms, 48 k-points, bands at 4 k-points): 22 s on 16 vCPUs (AMD EPYC).", "r²SCAN single point with independent-particle optics, 2 runs (12 atoms, 80 k-points): 21 s (1 k-point for the optics, 24 empty bands) and 3.1 min (45 empty bands) on 4 vCPUs (AMD EPYC).", "Together these used 20 vCPU-minutes."]}}